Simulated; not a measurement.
{"formula": "HfHSeI", "space_group": "R3m", "property": "spin–orbit splittings at the band edges", "method": {"name": "r²SCAN with spin–orbit coupling", "program": "dft", "known_error": "In our tests on 11 semiconductors with no atom heavier than tellurium, r²SCAN's split-off energies were typically 5% under the measured ones (in Carrier and Wei, arXiv:cond-mat/0403409), while its gaps are usually too narrow, and its spin splittings have had only one test against measurement (Sakano et al., arXiv:1205.3005)."}, "notes": ["The bands, and so the gap, were made self-consistent with spin–orbit coupling, with no atom moved.", "Coordinates of k are in the reciprocal axes of the conventional cell.", "The remaining notes are on the crystal's structure and ground state.", "The gap in r²SCAN+rVV10 is typically 20 to 30% too narrow, by our tests.", "With spin–orbit coupling a gap in r²SCAN+rVV10 is usually too narrow, so it needn't be nearer the real one than the gap without."], "values": {"r²SCAN_gap_without_the_coupling_eV": 2.07, "r²SCAN_gap_with_the_coupling_eV": 1.91, "valence_top_at": "near k = (0.08, 0.01, 1.43)", "conduction_bottom_at": "near k = (0.23, 0, 0.01)", "valence_spin_splitting_meV": 130, "conduction_spin_splitting_meV": 130}, "structure": {"cell": {"a": 3.66, "c": 21.217}, "sites": [["Hf", "3a", 0, 0, 0], ["H", "3a", 0, 0, 0.3401], ["Se", "3a", 0, 0, 0.5885], ["I", "3a", 0, 0, 0.7665]], "relaxed_in": "r²SCAN+rVV10", "starting_structure": "a calculated one from the Alexandria database"}, "ground_state": {"method": "r²SCAN+rVV10", "program": "dft", "energy_above_hull_meV_per_atom": 0, "magnetic_order": "none"}, "notes_on_the_results": {"notes": ["Without the coupling, neither edge is a threefold level that lies clear of the other bands, so no split-off energy is given.", "Spins at the valence edge: the band's two branches lie 134 meV apart. The edge lies 0.160 Å⁻¹ from the zone-boundary point k = (0, 0, 1.5), where time reversal makes them meet, and 121 meV higher than the band there. The mean of the two branches is higher at the edge too, and without the coupling the edge already lies 0.16 Å⁻¹ from that point. So it has been moved by something besides the splitting, and no linear coefficient describes it. Close to that point the band's branches part by 2αk, with α of 0.49 eV Å across [0 0 1] and next to nothing along it, which doesn't count as the edge's.", "Spins at the conduction edge: the band's two branches lie 128 meV apart. The edge is a valley away from the k-points at which time reversal makes them meet, so it has no linear coefficient."]}, "run_times": {"this_property": ["r²SCAN single point, 2 runs (4 atoms): 5 s (128 k-points) and 9 s (500 k-points) on 4 vCPUs (AMD EPYC).", "r²SCAN single point with band energies, 3 runs (4 atoms, 128 k-points): from 7 s (bands at 42 k-points) to 10 s (bands at 96 k-points) on 4 vCPUs (AMD EPYC), summing to 24 s.", "r²SCAN+SOC single point with band energies (4 atoms, 128 k-points, with a search for the band edges over many further k-points): 25 s on 4 vCPUs (AMD EPYC).", "Together these used 4.2 vCPU-minutes."]}}